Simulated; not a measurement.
{"formula": "Sc2Cr4Fe3C3", "space_group": "C2/c", "property": "magnetic ground state among collinear orders", "method": {"name": "r²SCAN", "program": "dft", "known_error": "On metals of V to Ni other than oxides and halides in our tests, it told rightly whether a magnet has a net moment or is an antiferromagnet in 82 of 96, made strong magnets' net moments 14% too large on average, and gave moments to 13 of 22 that have no magnetic order. Its competing phases and elements may have used any of our builds. Put on one zero, their energies agreed within 0.13 meV per atom in nine of ten, but about one magnetic run in fifty ended in another state."}, "notes": ["The moments are spins alone, and a site's is that within a sphere whose radius is about 0.4 of its atom's shortest bond.", "A label such as Cr1 counts that element's sites, in the structure's order.", "r²SCAN puts the magnetic metals Cr, Fe and Co too low in energy beside many of their compounds, so one that has been made can seem unstable, most of all where that element is among its competing phases.", "Plain r²SCAN's moments in the antiferromagnetic metals that we tested were about right where the measured ones are large, but 1 to 2 μB too high where those are about 2 μB or less. Plain r²SCAN also gives moments, small or large, to many metals that have no magnetic order."], "caution": "Some of these results are doubtful; see the notes after them.", "structure": {"cell": {"a": 8.767, "b": 5.075, "c": 13.01, "beta": 103.57}, "sites": [["Sc", "8f", 0.0393, 0.0814, 0.8788], ["Cr", "8f", 0.1092, 0.4037, 0.0777], ["Cr", "8f", 0.2296, 0.4219, 0.4222], ["Fe", "4e", 0, 0.4165, 0.25], ["Fe", "8f", 0.2489, 0.1618, 0.2504], ["C", "4c", 0.25, 0.25, 0], ["C", "8f", 0.0871, 0.2605, 0.5002]], "relaxed_in": "r²SCAN", "starting_structure": "a calculated one from the Open Quantum Materials Database"}, "values": {"magnetic_order": "antiferromagnetic", "kind_of_order_is_decided_in_this_method": false, "net_moment_μB_per_formula_unit": 0.0, "site_moments_μB": {"Sc": [0.13, -0.13], "Cr1": [1.02, -1.02, 0.54, -0.54], "Cr2": [1.01, -1.01, 0.53, -0.53], "Fe1": [2.72, -2.72], "Fe2": [2.69, -2.69, 2.67, -2.67], "C1": [0.11, -0.11], "C2": [0.09, -0.09]}, "list_of_orders": [{"order": "parallel spins on Fe1 and Fe2 with Cr1 and Cr2 opposed", "energy_meV_per_magnetic_atom": -1.8}, {"order": "the ground state's order (spins opposed in none of the Fe1–Fe2 pairs at 2.53 Å, half of the Cr1–Fe2 pairs at 2.60 Å, none of the Cr1–Cr1 pairs at 2.62 Å and all of the Fe1–Fe2 pairs at 6.34 Å)", "energy_meV_per_magnetic_atom": -1.5}, {"order": "parallel spins (0.5 μB on Cr)", "energy_meV_per_magnetic_atom": 0}, {"order": "spins opposed in all of the Fe1–Fe2 pairs at 2.53 Å, all of the Cr1–Fe2 pairs at 2.60 Å, all of the Cr1–Cr1 pairs at 2.62 Å and none of the Fe1–Fe2 pairs at 6.34 Å (0.6 μB on Cr)", "energy_meV_per_magnetic_atom": 78}]}, "ground_state": {"method": "r²SCAN", "program": "dft", "energy_above_hull_meV_per_atom": 109}, "notes_on_the_results": {"notes": ["By their coarse meshes of k-points, the list's energies can be several meV off.", "The magnetic order is undecided, since the lowest states are too close to rank with confidence. One of them has a net moment of 6.2 μB per formula unit, and the values are for another. Spins are parallel out to 2.54 Å, and opposed in half of the Cr2–Fe2 pairs at 2.60 Å and in half of the Cr1–Fe2 pairs at 2.60 Å. The spins form (001) layers 2.0 to 2.2 Å apart, three up and three down.", "This is the lowest state found from 81 collinear starts. The list's distances and energies, per Cr or Fe atom, are from rougher runs with fewer k-points, on the structure relaxed from parallel spins. With the two compared states relaxed and with the full k-points, this state lies 0.1 meV per Cr or Fe atom below the state whose large Fe spins are parallel. The list leaves out further states, from +0.6 up.", "In its magnetic order, a distortion shifts atoms by up to 0.02 Å, which is averaged out in the structure that is given."]}}